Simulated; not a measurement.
{"formula": "Cs2K3CuAs2", "space_group": "P6_3/mmc", "property": "Bader charges", "method": {"name": "r²SCAN+rVV10, with Bader's analysis of the density", "program": "our DFT code", "known_error": "In our tests on over 100 crystals, our DFT code's and VASP's mean charges of an element differed by 0.01 e in the median, and by about 0.3 e at most, in perchlorates, where our DFT code's match a calculation with all the electrons."}, "notes": ["A Bader charge is not an oxidation state: in a salt it's usually smaller, and in an alloy it also counts how the atoms share the space.", "Our own script averages the atoms' charges, and gives any maximum of the density on a bond between two like atoms of a non-metal or metalloid to those atoms."], "caution": "The crystal's structure or ground state is in some doubt; see the notes after the results.", "values": {"mean_charges_e": {"Cs": 0.63, "K": 0.73, "Cu": -0.33, "As": -1.56}, "mean_basin_volumes_Å3": {"Cs": 42.5, "K": 24.8, "Cu": 28.0, "As": 48.7}}, "structure": {"cell": {"a": 5.764, "c": 20.031}, "sites": [["Cs", "4f", "1/3", "2/3", 0.0506], ["K", "2c", "1/3", "2/3", 0.25], ["K", "4e", 0, 0, 0.1564], ["Cu", "2d", "1/3", "2/3", 0.75], ["As", "4f", "1/3", "2/3", 0.6354]], "relaxed_in": "r²SCAN+rVV10", "starting_structure": "a calculated one, made by putting other elements into a structure from the Materials Project or the Crystallography Open Database and relaxing it with the learned potential PET-OMat"}, "ground_state": {"method": "r²SCAN+rVV10", "program": "our DFT code", "energy_above_hull_meV_per_atom": 10, "magnetic_order": "none"}, "notes_on_the_results": {"notes": ["The remaining notes are on the crystal's structure and ground state.", "In r²SCAN+rVV10, a gap as narrow as this crystal's is often half the real one, or less."]}, "run_times": {"this_property": ["Our DFT code, r²SCAN+rVV10 single point with Bader charges (16 atoms, 98 k-points): 58 s on 4 vCPUs (Intel Xeon)."]}}